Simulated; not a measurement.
{"title": "HCl breaking the Si–O back bond of (*O)₃SiF, on amorphous SiO₂ with 4.1 OH per nm², at site 3", "sort": "cleavage of a back bond", "process": "chemical etching, by neutral molecules or atoms in a vacuum, with no ions, light or solvent", "equation": "(*O)₃SiF + HCl(g) → (*O)₂SiClF + *OH", "notation": "A star marks an atom that is bound to the rest of the solid, a dot a dangling bond, and (g) one molecule or atom in the gas.", "surface": "amorphous SiO₂ with 4.1 OH per nm². On the reacting Si atom, F took the place of OH. The values are those of this slab's site 3 alone, and a glass's other sites can differ widely, even with the same formula.", "molecules": ["HCl, hydrogen chloride"], "series": [{"series": "A molecule breaks one of a surface atom's bonds (the proton's relay: none; the surface: amorphous SiO₂ with 4.1 OH per nm²; the site: 3; the bond: to *O (a back bond); the atom's end groups: F; the atom's bonds to the solid: 3)", "what_changes": "the etchant", "here": "HCl"}, {"series": "A molecule breaks one of a surface atom's bonds (the etchant: HCl; the proton's relay: none; the surface: amorphous SiO₂ with 4.1 OH per nm²; the site: 3; the bond: to *O (a back bond); the atom's bonds to the solid: 3)", "what_changes": "the atom's end groups", "here": "F"}, {"series": "A molecule breaks one of a surface atom's bonds (the etchant: HCl; the proton's relay: none; the atom's end groups: F; the atom's bonds to the solid: 3; the kind of bond: one to the solid)", "what_changes": "the surface and its site, and where an atom has unlike bonds the one that breaks", "here": "amorphous SiO₂ with 4.1 OH per nm²; site 3; (*O)₃SiF; bond to *O (a back bond)"}, {"series": "A molecule breaks one of a surface atom's bonds (the etchant: HCl; the proton's relay: none; the surface: amorphous SiO₂ with 4.1 OH per nm²; the site: 3; the atom's end groups at first: F; the kind of bond: one to the solid; the earlier steps' gas: HF)", "what_changes": "the number of earlier steps on that atom", "here": "0, (*O)₃SiF, bond to *O (a back bond)"}], "method": {"slab": "The slab was cut from a glass that the learned potential PET-MAD-S 1.6 quenched from the melt, and that r²SCAN+rVV10 relaxed to zero stress. Its lower part is held, and the cut bonds there are capped with H or OH. That potential chose which silanols to condense, and annealed the top, and r²SCAN+rVV10 then chose among several forms. For this record DFT relaxed all but the 34 held atoms of the slab's 100 (Si₂₉H₁₁O₅₉F), in a periodic cell of 12.05 by 12.04 Å at 91° (1.45 nm²) that is 25 Å high.", "dft": "Plane-wave PAW DFT, with a cutoff of 570 eV (around which the plane waves fade out), the Γ point alone, Gaussian smearing of 0.01 eV and a dipole correction. Each gas is one molecule in a box, at the same cutoff. Structures were converged on r²SCAN+rVV10's own forces, to 0.03 eV/Å unless a doubt says otherwise, by our optimiser, in which a learned potential only chooses the next point. Each energy is then a single point with a search for lower electronic states, magnetic ones included. The values in HSE06-D3(BJ), rev-vdW-DF2, RPBE and ωB97M-V are such single points on r²SCAN+rVV10's structures, and not those methods' own minima or saddles. RPBE has no dispersion term, so can put a state that dispersion binds, as it does a large adsorbed molecule, far too high.", "search": "Paths were searched with the potential PET-MAD (PET-MAD-S 1.6, learned from r²SCAN without spin), with D3(BJ) added. From 3 choices of reacting atoms it relaxed 179 poses with the bonds half made, tried to climb from 26 of them to saddles, and drove the bonds from 16 other starts, and found 20 paths, repeats included. 3 of the lowest paths were then tried in DFT. The record gives one that runs downhill from the gas if there is one, and otherwise the lowest, preferring those without side reactions. Each saddle has a negative curvature in DFT, and was followed down on both sides. A lower path, or another reaction altogether, may exist. Any barrier between the gas and the path's start wasn't searched for in DFT. Beside those counts, a second search from 38 new starts, with another learned potential, offered DFT no further path. The lowest product was also sought by a second search, from new starts. DFT also relaxed an adsorbed form that was built from a like step's. That gave the adsorbed complex.", "clusters": "A value “on a cluster” is the slab's in ωB97M-V, plus the named method's less ωB97M-V's on H6ClFO3Si2, which is cut from each structure around the reacting atoms, with H on its 5 cut bonds. A gas is its own cluster. Those runs are the DFT code's, all-electron and scalar-relativistic, with the functionals in x2c-TZVPPall with added diffuse functions, and with no counterpoise correction. CCSD(T) is on restricted Hartree–Fock orbitals, with a frozen core and frozen natural orbitals, in x2c-TZVPPall, and MP2 adds the step to x2c-QZVPPall with diffuse functions, without extrapolating. Whatever the cluster leaves out, such as most of a molecule's binding by dispersion, stays the hybrid's. As a test of the cut, the change from r²SCAN+rVV10 to ωB97M-V in the barrier differs by 0.04 eV between cluster and slab, or 3% of that value. The lowest product has a cluster of its own, around its reacting atoms and any other changed bonds, which is cut from the surface before the step too. No test of that cut is given.", "zero_point_terms": "They are harmonic, from the vibrations of 8 atoms at and around the reacting bonds, with all the others held.", "warnings": "The optimiser's points go through the program's interface for dynamics, which can warn of a trajectory's energy whenever the search jumps to an unrelated structure. A real change of electronic state at a given structure shows against its single point, and is then listed as a doubt."}, "known_errors": ["Where 17 saddles from the same search were set against experiments, mostly for small molecules on silicon and metals, r²SCAN+rVV10's energy from the gas was off by 0.38 eV on average (70% of their mean size), and too low in 16. Against seven measured activation energies of eliminations from silanes, halodisilanes and germanes in the gas, r²SCAN+rVV10 with zero-point terms was off by 0.18 eV on average (8%), and missed our mark on the changes between like reactions (0.28 eV off, or about 100% of their mean size). On those molecules ωB97M-V (7%) and CCSD(T) (5%) met our marks. The highest step of one atom's removal didn't predict the measured activation energies of eight whole etches of Si and SiO₂, and missed our mark. Three of those, all by halogens or their atoms, had a stage for which no path to a stable product was found, and the other five were off by 0.8 eV on average (about 80%).", "In a random 44 steps with a whole barrier, a harder search from another seed moved that by a mean 0.04 eV (3%), and lowered no highest saddle by over 0.05 eV, but in two it found only a barrier 0.3 or 0.5 eV (5 or 48%) higher. Of eight with a partial or stray path, it lowered one by 1.05 eV (75% of those barriers' mean). Of 11 with no barrier, it gave a saddle in one. ", "Energies are electronic ones, extrapolated to no smearing, with no zero-point, thermal or entropy terms and no spin–orbit coupling. They hold for this slab and coverage, and the slab's size wasn't varied for this case."], "doubts": ["This is one patch of 1.5 nm² of one glass, whose sites differ from each other and from other patches'. It has strained small rings, and hollows about 5 Å deep."], "reacting_bonds": {"mechanism_searched": "The reacting Si atom gains Cl, and the O atom from which it parts gains H.", "site_and_mechanism": "directly", "bonds_to_form": ["Si79–Cl101", "O80–H102"], "bonds_to_break": ["Cl101–H102", "Si79–O80"]}, "outcome": "One saddle was found on the path.", "values": [{"quantity": "barrier", "definition": "The energy of the saddle less that of the adsorbed complex. The path itself starts 0.28 eV above the latter, and no barrier between those two was calculated.", "eV": {"r²SCAN+rVV10": 1.45, "CCSD(T) on a cluster": 1.62, "HSE06-D3(BJ)": 1.44, "rev-vdW-DF2": 1.4, "RPBE": 1.46, "ωB97M-V": 1.48}, "agreement": "The slab's 4 methods with dispersion span 0.08 eV, or 6% of r²SCAN+rVV10's value.", "zero_point_term_to_add_eV": {"r²SCAN+rVV10": 0.01}}, {"quantity": "saddle's energy from the gas", "definition": "The energy of the saddle less that of the reactants apart. It's negative where the saddle lies below the gas's level.", "eV": {"r²SCAN+rVV10": 0.96, "CCSD(T) on a cluster": 1.19, "HSE06-D3(BJ)": 0.98, "rev-vdW-DF2": 0.97, "RPBE": 1.34, "ωB97M-V": 1.05}, "agreement": "The slab's 4 methods with dispersion agree on the sign, and span 0.09 eV, or 9% of r²SCAN+rVV10's value. RPBE, without dispersion, has the same sign as r²SCAN+rVV10.", "zero_point_term_to_add_eV": {"r²SCAN+rVV10": 0.07}}, {"quantity": "reverse barrier", "definition": "The energy of the saddle less that of the path's end.", "eV": {"r²SCAN+rVV10": 1.52, "CCSD(T) on a cluster": 1.63, "HSE06-D3(BJ)": 1.53, "rev-vdW-DF2": 1.43, "RPBE": 1.39, "ωB97M-V": 1.56}, "agreement": "The slab's 4 methods with dispersion span 0.13 eV, or 9% of r²SCAN+rVV10's value.", "zero_point_term_to_add_eV": {"r²SCAN+rVV10": -0.04}}, {"quantity": "adsorption energy", "definition": "The energy of the adsorbed complex less that of the reactants apart. It's negative where the gas binds, before it reacts. Only places near the reacting sites were searched.", "eV": {"r²SCAN+rVV10": -0.49, "CCSD(T) on a cluster": -0.42, "HSE06-D3(BJ)": -0.46, "rev-vdW-DF2": -0.43, "RPBE": -0.11, "ωB97M-V": -0.43}, "agreement": "The slab's 4 methods with dispersion agree on the sign, and span 0.06 eV, or 12% of r²SCAN+rVV10's value. RPBE, without dispersion, has the same sign as r²SCAN+rVV10.", "zero_point_term_to_add_eV": {"r²SCAN+rVV10": 0.06}}, {"quantity": "reaction energy", "definition": "The energy of the path's end less that of the reactants apart. It's negative where the step releases energy. The product is the minimum in which this path ends, and may not be the lowest.", "eV": {"r²SCAN+rVV10": -0.56, "CCSD(T) on a cluster": -0.44, "HSE06-D3(BJ)": -0.55, "rev-vdW-DF2": -0.46, "RPBE": -0.04, "ωB97M-V": -0.51}, "agreement": "The slab's 4 methods with dispersion agree on the sign, and span 0.10 eV, or 18% of r²SCAN+rVV10's value. RPBE, without dispersion, has the same sign as r²SCAN+rVV10.", "zero_point_term_to_add_eV": {"r²SCAN+rVV10": 0.11}}, {"quantity": "reaction energy to the lowest product found", "definition": "The same equation's energy, to the lowest product of a separate search over sites and conformers, which a learned potential proposed and DFT relaxed. No path to that product was calculated. This case's series take this value. Its route or site: directly. In it O68 is bonded to H102 and Si62; Si79 is bonded to F100, O80, O70 and Cl101; Cl101 is bonded to Si79; H102 is bonded to O68.", "eV": {"r²SCAN+rVV10": -1.1, "CCSD(T) on a cluster": -1.0, "HSE06-D3(BJ)": -1.08, "rev-vdW-DF2": -1.02, "RPBE": -0.79, "ωB97M-V": -1.08}, "agreement": "The slab's 4 methods with dispersion agree on the sign, and span 0.08 eV, or 7% of r²SCAN+rVV10's value. RPBE, without dispersion, has the same sign as r²SCAN+rVV10."}], "rate_constants": {"about": "log₁₀ of rates in s⁻¹ over one saddle at one site, by harmonic transition-state theory. Each takes its method's energies, and r²SCAN+rVV10's quantum vibrations of the atoms that the zero-point terms cover, with those under 50 cm⁻¹ raised to that. The spread is that of the methods with dispersion. It isn't the whole error, since tunnelling, other paths, anharmonic motion and the other atoms' entropy are left out. None is given where a barrier is too low for the theory, or from a molecule that the method binds by under 3kT. They haven't been checked against measurements, and aren't rates of growth or etching.", "tables": [{"of": "From the gas over the saddle. It's for a free site and an ideal gas at 1 Torr, and holds while adsorbed molecules mostly desorb again. None is given where they would mostly fill the site.", "rates": [{"celsius": 25, "log10_per_second": {"r²SCAN+rVV10": -14.8, "CCSD(T) on a cluster": -18.7, "HSE06-D3(BJ)": -15.1, "rev-vdW-DF2": -15.0, "RPBE": -21.3, "ωB97M-V": -16.4}, "spread_in_decades": 3.9}, {"celsius": 250, "log10_per_second": {"r²SCAN+rVV10": -7.4, "CCSD(T) on a cluster": -9.6, "HSE06-D3(BJ)": -7.6, "rev-vdW-DF2": -7.5, "RPBE": -11.1, "ωB97M-V": -8.3}, "spread_in_decades": 2.2}, {"celsius": 600, "log10_per_second": {"r²SCAN+rVV10": -3.3, "CCSD(T) on a cluster": -4.7, "HSE06-D3(BJ)": -3.5, "rev-vdW-DF2": -3.4, "RPBE": -5.5, "ωB97M-V": -3.9}, "spread_in_decades": 1.4}]}, {"of": "From the adsorbed complex over the saddle. The molecule can desorb instead, so this doesn't rank gases by how readily they react.", "rates": [{"celsius": 25, "log10_per_second": {"r²SCAN+rVV10": -12.4, "CCSD(T) on a cluster": -15.3, "HSE06-D3(BJ)": -12.2, "rev-vdW-DF2": -11.6, "RPBE": null, "ωB97M-V": -12.9}, "spread_in_decades": 3.7}, {"celsius": 250, "log10_per_second": {"r²SCAN+rVV10": -1.8, "CCSD(T) on a cluster": -3.4, "HSE06-D3(BJ)": -1.7, "rev-vdW-DF2": -1.3, "RPBE": null, "ωB97M-V": -2.1}, "spread_in_decades": 2.1}, {"celsius": 600, "log10_per_second": {"r²SCAN+rVV10": 3.8, "CCSD(T) on a cluster": 2.9, "HSE06-D3(BJ)": 3.9, "rev-vdW-DF2": 4.1, "RPBE": null, "ωB97M-V": 3.7}, "spread_in_decades": 1.2}]}, {"of": "Backwards from the path's end over the saddle.", "rates": [{"celsius": 25, "log10_per_second": {"r²SCAN+rVV10": -12.7, "CCSD(T) on a cluster": -14.6, "HSE06-D3(BJ)": -12.9, "rev-vdW-DF2": -11.2, "RPBE": -10.4, "ωB97M-V": -13.4}, "spread_in_decades": 3.4}, {"celsius": 250, "log10_per_second": {"r²SCAN+rVV10": -2.0, "CCSD(T) on a cluster": -3.1, "HSE06-D3(BJ)": -2.2, "rev-vdW-DF2": -1.2, "RPBE": -0.7, "ωB97M-V": -2.5}, "spread_in_decades": 1.9}, {"celsius": 600, "log10_per_second": {"r²SCAN+rVV10": 3.6, "CCSD(T) on a cluster": 2.9, "HSE06-D3(BJ)": 3.5, "rev-vdW-DF2": 4.1, "RPBE": 4.4, "ωB97M-V": 3.3}, "spread_in_decades": 1.2}]}]}, "notes": ["The path was built on another form of the surface, to which the potential relaxed it. In DFT that lies 0.03 eV below the prepared one, whose place it takes as the reference."], "states": {"about": "All of these are r²SCAN+rVV10's, unless a key names another method. An atom's number is its place in the cell, and a bonded neighbour is any atom within about 1.3 times the sum of the covalent radii, which at a saddle can be a mere contact. Energies count from the surface before the step, with any arriving gas far away. An imaginary wavenumber is from DFT's curvature along a direction that the optimiser's model gave, so its size is a lower limit. Stiff vibrations are the harmonic ones above 1300 cm⁻¹, of the atoms around the reacting bonds alone. A slab's gap and edges are those of the whole thin slab at its k-points, surface states and underside included, so they aren't the material's own. Where a molecule has no bound empty level, its LUMO is a state of its box. The dipole is the whole cell's, and is positive where its positive end is on top.", "in_order": [{"state": "the surface before the step", "is": "a minimum", "lengths_Å": {"Si79–O80": 1.63}, "bonded_neighbours_Å": {"Si79": "F100 1.59, O70 1.60, O80 1.63, O68 1.63", "O80": "Si79 1.63, Si75 1.63"}, "bader_charges_e": {"Si79": 3.35, "O80": -1.67}, "gap_eV": {"r²SCAN+rVV10": 6.31, "HSE06-D3(BJ)": 7.43}, "band_edges_from_the_vacuum_eV": {"r²SCAN+rVV10": {"highest_filled": -8.29, "lowest_empty": -1.98}, "HSE06-D3(BJ)": {"highest_filled": -9.22, "lowest_empty": -1.78}}, "dipole_e_Å": -0.55, "angles_deg": {"Si79–O80–Si75": 116}}, {"state": "the arriving gas", "is": "a molecule of HCl", "lengths_Å": {"Cl101–H102": 1.28}, "stiff_vibrations_per_cm": [2973], "bonded_neighbours_Å": {"Cl101": "H102 1.28", "H102": "Cl101 1.28"}, "bader_charges_e": {"Cl101": -0.29, "H102": 0.29}, "homo_lumo_gap_eV": {"r²SCAN+rVV10": 7.77, "HSE06-D3(BJ)": 8.29}}, {"state": "the adsorbed complex", "is": "a minimum off the path, the lowest that was found with the gas whole, which may lie at another site", "energy_eV": -0.49, "lengths_Å": {"Cl101–H102": 1.31, "H102–O96": 1.83, "Cl101–H99": 2.44}, "stiff_vibrations_per_cm": [2517], "bonded_neighbours_Å": {"O96": "H97 0.98, Si72 1.61", "H99": "O98 0.97", "Cl101": "H102 1.31", "H102": "Cl101 1.31"}, "bader_charges_e": {"O96": -1.49, "H99": 0.63, "Cl101": -0.4, "H102": 0.4, "sum over the atoms from the gas": 0.0}, "gap_eV": {"r²SCAN+rVV10": 6.35, "HSE06-D3(BJ)": 7.51}, "dipole_e_Å": -0.62}, {"state": "the path's start", "is": "a minimum", "energy_eV": -0.21, "lengths_Å": {"Si79–Cl101": 3.67, "O80–H102": 2.36, "Cl101–H102": 1.29, "Si79–O80": 1.64}}, {"state": "the saddle", "is": "a saddle", "energy_eV": 0.96, "lengths_Å": {"Si79–Cl101": 2.52, "O80–H102": 1.03, "Cl101–H102": 1.88, "Si79–O80": 1.78}, "angles_deg": {"H102–Cl101–Si79": 58, "O80–Si79–Cl101": 74, "Cl101–H102–O80": 128, "Si79–O80–H102": 100}, "imaginary_wavenumber_per_cm": 163, "stiff_vibrations_per_cm": [2662], "bonded_neighbours_Å": {"Si79": "F100 1.58, O70 1.60, O68 1.66, O80 1.78, Cl101 2.52", "O80": "H102 1.03, Si75 1.70, Si79 1.78", "Cl101": "Si79 2.52", "H102": "O80 1.03"}, "bader_charges_e": {"Si79": 3.31, "O80": -1.57, "Cl101": -0.72, "H102": 0.66, "sum over the atoms from the gas": -0.07}, "gap_eV": {"r²SCAN+rVV10": 5.32, "HSE06-D3(BJ)": 6.2}, "dipole_e_Å": -0.85}, {"state": "the path's end", "is": "a minimum", "energy_eV": -0.56, "lengths_Å": {"Si79–Cl101": 2.04, "O80–H102": 0.96, "Cl101–H102": 2.64, "Si79–O80": 3.54}, "stiff_vibrations_per_cm": [3868], "bonded_neighbours_Å": {"Si79": "F100 1.58, O70 1.60, O68 1.61, Cl101 2.04", "O80": "H102 0.96, Si75 1.61", "Cl101": "Si79 2.04", "H102": "O80 0.96"}, "bader_charges_e": {"Si79": 3.3, "O80": -1.44, "Cl101": -0.78, "H102": 0.62, "sum over the atoms from the gas": -0.16}, "gap_eV": {"r²SCAN+rVV10": 6.34, "HSE06-D3(BJ)": 7.45}, "dipole_e_Å": -0.39}]}, "structures": {"about": "Positions in Å of the reacting groups and the atoms that hold them, with the vacuum along +z. The minima and saddles are r²SCAN+rVV10's. The slab is periodic in its plane, so two bonded atoms may be printed a cell apart.", "the path's start": "O68 11.70 6.15 13.31; O70 9.71 7.21 14.73; Si75 13.23 8.46 14.37; Si79 11.19 6.62 14.79; O80 12.18 7.77 15.42; F100 11.25 5.37 15.75; Cl101 9.93 7.50 18.12; H102 10.94 7.88 17.43", "the saddle": "O68 11.76 6.24 13.37; O70 9.74 7.11 14.61; Si75 13.29 8.45 14.32; Si79 11.15 6.41 14.90; O80 12.32 7.63 15.45; F100 11.30 4.90 15.35; Cl101 10.70 6.78 17.35; H102 11.99 7.78 16.42", "the path's end": "O68 11.55 5.93 13.13; O70 9.72 6.51 15.02; Si75 13.13 8.48 14.58; Si79 10.76 5.45 14.45; O80 12.37 8.20 15.97; F100 9.94 4.14 14.14; Cl101 12.08 4.87 15.91; H102 12.57 7.40 16.46"}, "run_times": ["r²SCAN+rVV10 relaxation, with the learned potential PET-MAD choosing the steps, 13 runs (100 to 102 atoms): 36 to 126 s each on 16 vCPUs (AMD EPYC, AMD EPYC 9755, Intel Xeon, Intel Xeon 6975P-C).", "r²SCAN+rVV10 single point, with a search for lower electronic states, 16 runs (100 to 102 atoms): 35 to 143 s each on 16 vCPUs (AMD EPYC, AMD EPYC 9755, Intel Xeon).", "search for the lowest product with the learned potential PET-MAD and D3(BJ) (102 atoms): 576 s on 16 vCPUs (AMD EPYC).", "search for the step's paths with the learned potential PET-MAD and D3(BJ) (102 atoms): 2,802 s on 16 vCPUs (AMD EPYC).", "starts for a second search with the learned potential PET-MAD and D3(BJ) (102 atoms): 539 s on 8 vCPUs (AMD EPYC).", "searches for saddles and their ends with a learned potential, and not DFT (102 atoms): 138 s on one shared H100.", "r²SCAN+rVV10 relaxation of a molecule in the DFT code, with the learned potential PET-MAD choosing the steps (2 atoms): 14 s on 8 vCPUs (AMD EPYC).", "r²SCAN+rVV10 single point of a molecule in the DFT code, with a search for lower electronic states (2 atoms): 14 s on 8 vCPUs (AMD EPYC).", "r²SCAN+rVV10 search for saddles and their ends in the DFT code, with the learned potential PET-MAD choosing the steps (102 atoms): 485 s on 16 vCPUs (AMD EPYC 9R45).", "first guesses at the step's saddles with the learned potential PET-MAD and D3(BJ) (102 atoms): 306 s on 16 vCPUs (Intel Xeon).", "relaxations with a learned potential, and not DFT (102 atoms): 27 s on one shared H100.", "checks of the proposed structures with the learned potential PET-MAD and D3(BJ) (102 atoms): 80 s on 8 vCPUs (AMD EPYC).", "rev-vdW-DF2 single point, with a search for lower electronic states, 2 runs (100 to 102 atoms): 29 to 30 s each on 16 vCPUs (AMD EPYC).", "RPBE single point, with a search for lower electronic states, 2 runs (100 to 102 atoms): 22 to 30 s each on 16 vCPUs (AMD EPYC).", "HSE06-D3(BJ) single point, with a search for lower electronic states, 2 runs (100 to 102 atoms): 230 to 246 s each on 16 vCPUs (Intel Xeon).", "ωB97M-V single point, with a search for lower electronic states, 2 runs (100 to 102 atoms): 447 to 709 s each on 16 vCPUs (AMD EPYC, Intel Xeon).", "rev-vdW-DF2 single point of a molecule in the DFT code, with a search for lower electronic states (2 atoms): 11 s on 8 vCPUs (AMD EPYC).", "RPBE single point of a molecule in the DFT code, with a search for lower electronic states (2 atoms): 6 s on 8 vCPUs (AMD EPYC).", "HSE06-D3(BJ) single point of a molecule in the DFT code, with a search for lower electronic states (2 atoms): 11 s on 8 vCPUs (AMD EPYC).", "ωB97M-V single point of a molecule in the DFT code, with a search for lower electronic states (2 atoms): 27 s on 8 vCPUs (AMD EPYC).", "rev-vdW-DF2 single points on 3 structures in the DFT code, with a search for lower electronic states (102 atoms): 228 s on 16 vCPUs (AMD EPYC 9755).", "RPBE single points on 3 structures in the DFT code, with a search for lower electronic states (102 atoms): 107 s on 16 vCPUs (AMD EPYC 9755).", "HSE06-D3(BJ) single points on 3 structures in the DFT code, with a search for lower electronic states (102 atoms): 38 s on one H100.", "ωB97M-V single points on 3 structures in the DFT code, with a search for lower electronic states (102 atoms): 83 s on one H100.", "r²SCAN+rVV10 force constants by finite differences in the DFT code, 4 runs (100 to 102 atoms): 335 to 747 s each on 16 vCPUs (AMD EPYC, AMD EPYC 9755, Intel Xeon).", "r²SCAN+rVV10 force constants by finite differences in the DFT code (2 atoms): 23 s on 8 vCPUs (AMD EPYC).", "single points of a molecule or a capped cluster in HSE06-D3(BJ), ωB97M-V, r²SCAN+rVV10, in a triple-zeta basis, in the DFT code, 7 runs (2 to 13 atoms): 3 to 22 s each on 8 vCPUs (AMD EPYC, AMD EPYC 9755, Intel Xeon).", "CCSD(T) of a molecule or a capped cluster in a triple-zeta basis, with MP2 in a quadruple-zeta one, in the DFT code, 6 runs (11 to 13 atoms): 18 to 64 s each on 16 vCPUs (AMD EPYC, AMD EPYC 9755, Intel Xeon).", "CCSD(T) of a molecule or a capped cluster in a triple-zeta basis, with MP2 in a quadruple-zeta one, in the DFT code (2 atoms): 3 s on 8 vCPUs (AMD EPYC)."]}